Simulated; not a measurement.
{"formula": "NiCO3", "space_group": "R-3c", "property": "the bulk modulus, at the volume where the RPA's energy is least", "method": {"name": "the RPA on the bulk modulus, starting from the crystal as relaxed in r²SCAN+U (U = 2.4 eV on Ni)", "program": "VASP 6.6.1; our DFT code", "by_quantity": ["bulk modulus: RPA; Reuss's bound; only a stand-in for this quantity"], "in_general": "Exact exchange plus correlation in the random-phase approximation (RPA), on r²SCAN's orbitals, at five volumes, without vibrations. The ground state's own method gives the curve's shape. Against measurements listed by Goldzak et al. (2022) and Levämäki et al. (2014), it missed on average by 2% for seven simple insulators, 4% for ten nonmagnetic transition metals and 7% for five soft metals. r²SCAN missed by 3, 8 and 6%. VASP gives the exchange and correlation energies, or our DFT code for a soft metal, and in a check the other repeats them. Our own scripts choose the cells, combine and extrapolate the runs, and fit the curve.", "caveats": ["The error is judged from the energies' scatter and their changes with the settings, and from the error of the volume, on which a modulus depends steeply. It leaves out the RPA's own error."]}, "notes": ["VASP calculated the energy by the RPA, with exact exchange, on r²SCAN's orbitals, at 7.37, 8.15, 9.01, 9.95 and 11.00 Å³ per atom. The cell's shape changes as it does under a slight pressure in r²SCAN+U. At each volume, r²SCAN+U relaxed the atoms.", "The error is judged from the energies' scatter and their changes with the settings, and from the error of the volume, on which a modulus depends steeply. It leaves out the RPA's own error. The calculations went as far as 64 k-points."], "structure": {"cell": {"a": 4.608, "c": 14.694}, "sites": [["Ni", "6b", 0, 0, 0], ["C", "6a", 0, 0, 0.25], ["O", "18e", 0.2787, 0, 0.25]], "relaxed_in": "r²SCAN+U (U = 2.4 eV on Ni)", "starting_structure": "a measured one from the Crystallography Open Database"}, "values": {"bulk_modulus_by_the_RPA_in_GPa": "139 (Reuss's bound; only a stand-in for this quantity)"}, "notes_on_the_results": {"notes": ["Bulk modulus by the RPA: 139 ± 18 GPa, at zero pressure and without vibrations. That is at 8.99 Å³ per atom, where its energy is least.", "From the same cells r²SCAN+U gives 139 GPa, at its own 9.01 Å³ per atom.", "Both methods' values here are for a cell whose shape is free, which is Reuss's bound. This crystal yields unevenly, so in r²SCAN+U Hill's mean, which a ground state's stiffness gives, is about 4% higher. That difference comes from the definition, and not from the method.", "At those volumes the RPA's energy lies 183, 42, 0, 39 and 133 meV per atom above the lowest of them, and r²SCAN+U's figures are 187, 43, 0, 36 and 130.", "It was run with spin, in the magnetic order that it was relaxed in. r²SCAN's orbitals give it up to 1.6 μB on an atom at the smallest volume, and 1.7 at the largest.", "r²SCAN+U's curve is scaled and tilted to fit the RPA's energies, which scatter about it by 1.2 meV per atom. The symmetry is kept, so nothing here tests whether the crystal is stable."], "on_the_method": {"uncertainty_of_the_calculation": {"bulk modulus": "17 GPa"}}}, "run_times": {"this_calculation": ["Our DFT code, r²SCAN+U relaxation in a fixed cell, 7 runs (10 atoms, 448 k-points, spin-polarised): from 18 s to 48 s (both of those: 3 steps) on 16 vCPUs, summing to 3.3 min."]}}